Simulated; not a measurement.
{"formula": "Mg13Au2", "space_group": "P-1", "property": "electric field gradients and quadrupole couplings", "method": {"name": "r²SCAN", "program": "dft", "known_error": "These runs use's own PAW data, which differ from the ground state's."}, "notes": ["The gradients are for atoms at rest. Vzz is the tensor's principal value of largest size. A coupling is the size of eQVzz/h, for the isotope's tabulated quadrupole moment Q (Stone, IAEA, INDC(NDS)-0833, 2021). A site's number counts its element's sites in the structure's order.", "Spin–orbit coupling is left out, which can move the gradients at and beside Au. In our tests it moved some heavy elements' by next to nothing, and Bi's in Bi₂Se₃ by over half."], "caution": "Some of these results are doubtful; see the notes after them.", "values": {"sites": {"Mg1": {"Vzz_1e21_V_per_m2": -2.73, "asymmetry": 0.22, "isotope": "25Mg", "quadrupole_coupling_size_MHz": 13.1, "highest_NQR_line_MHz": 3.9}, "Mg2": {"Vzz_1e21_V_per_m2": -0.89, "asymmetry": 0.98, "isotope": "25Mg", "quadrupole_coupling_size_MHz": 4.3, "highest_NQR_line_MHz": 1.14}, "Mg3": {"Vzz_1e21_V_per_m2": -0.96, "asymmetry": 0.78, "isotope": "25Mg", "quadrupole_coupling_size_MHz": 4.61, "highest_NQR_line_MHz": 1.26}, "Mg4": {"Vzz_1e21_V_per_m2": -1.1, "asymmetry": 0.58, "isotope": "25Mg", "quadrupole_coupling_size_MHz": 5.3, "highest_NQR_line_MHz": 1.5}, "Mg5": {"Vzz_1e21_V_per_m2": -0.99, "asymmetry": 0.44, "isotope": "25Mg", "quadrupole_coupling_size_MHz": 4.75, "highest_NQR_line_MHz": 1.38}, "Mg6": {"Vzz_1e21_V_per_m2": 1.05, "asymmetry": 0.82, "isotope": "25Mg", "quadrupole_coupling_size_MHz": 5.05, "highest_NQR_line_MHz": 1.37}, "Mg7": {"Vzz_1e21_V_per_m2": 1.5, "asymmetry": 0.56, "isotope": "25Mg", "quadrupole_coupling_size_MHz": 7.2, "highest_NQR_line_MHz": 2.05}, "Au": {"Vzz_1e21_V_per_m2": -5.63, "asymmetry": 0.7, "Vzz_axis": "at 25° to its shortest bond (to Mg)", "isotope": "197Au", "quadrupole_coupling_size_MHz": 74.5, "highest_NQR_line_MHz": 40.2}}}, "structure": {"cell": {"a": 6.078, "b": 7.356, "c": 8.106, "alpha": 67.55, "beta": 89.6, "gamma": 78.04}, "sites": [["Mg", "1a", 0, 0, 0], ["Mg", "2i", 0.0412, 0.5779, 0.6472], ["Mg", "2i", 0.1857, 1.0007, 0.6521], ["Mg", "2i", 0.2887, 0.0969, 0.2551], ["Mg", "2i", 0.2303, 0.5763, 1.012], ["Mg", "2i", 0.4292, 0.2236, 0.8676], ["Mg", "2i", 0.4757, 0.3423, 0.4272], ["Au", "2i", 0.1907, 0.7205, 0.3117]], "relaxed_in": "r²SCAN", "starting_structure": "a calculated one from the Alexandria database"}, "ground_state": {"method": "r²SCAN", "program": "dft", "energy_above_hull_meV_per_atom": 54, "magnetic_order": "none"}, "notes_on_the_results": {"notes": ["By Löwdin's projections in the DFT code, Au's d orbitals hold 9.83 electrons, and dxy + dx²−y² − (dxz + dyz)/2 − dz² is +0.01, with z along the axis of Vzz. These counts move charge from anions to cations, so they compare only between sites with like neighbours, and to about 0.03 electron. A positive imbalance makes Vzz more positive, but uneven p orbitals, which aren't counted, often outweigh it.", "The gradient at Au is less sure than the known error says. Those of linear gold(I) were 11 to 38% too small, and those of square-planar gold(III) up to 1.9 mm/s off, most of all where the measured one is near zero.", "At Mg1, Mg2, Mg3, Mg4, Mg5, Mg6 and Mg7, a coarser mesh of k-points may change the gradient by up to a quarter, or by 0.04 × 10²¹ V/m² where it is small.", "Where the asymmetry is near 1, Vzz's sign and axis say little.", "The remaining notes are on the crystal's structure and ground state.", "The crystal's relaxation moved far from the starting structure."]}, "run_times": {"this_property": ["r²SCAN single point with electric field gradients (15 atoms, 648 k-points): 70 s on 16 vCPUs (Intel Xeon).", "r²SCAN single point with electric field gradients on a coarser k-mesh as a check (15 atoms, 280 k-points): 2.6 min on 4 vCPUs (Intel Xeon).", "r²SCAN single point (15 atoms, 280 k-points): 52 s on 16 vCPUs (Intel Xeon).", "Together these used 43 vCPU-minutes."]}}